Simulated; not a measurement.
{"formula": "Ca2CrF8", "space_group": "P-1", "property": "electric field gradients and quadrupole couplings", "method": {"name": "r²SCAN+U (U = 1 eV on Cr)", "program": "dft", "known_error": "In our tests on 74 crystals, none a known magnet or with a U, 83 quadrupole couplings lay typically 10% from the measured ones, but small ones can be far off, and in four salts with nearly degenerate d orbitals Fe's Mössbauer splittings were mostly 1.6 to 3 times too large."}, "notes": ["The gradients are for atoms at rest. Vzz is the tensor's principal value of largest size. A coupling is the size of eQVzz/h, for the isotope's tabulated quadrupole moment Q (Stone, IAEA, INDC(NDS)-0833, 2021). A site's number counts its element's sites in the structure's order.", "The gradients are those of the magnetic state, whose order, uneven filling of the orbitals or slight distortion can give a site a gradient or an asymmetry that the structure's symmetry forbids. Where it makes a site's atoms differ, the largest is given. An NQR line leaves out the hyperfine field of that order, which would split it.", "The remaining notes are on the crystal's structure and ground state.", "The crystal's structure is within 0.1 Å of space group C2/m.", "In our tests on five chlorides and bromides, the gap in r²SCAN with a U was up to 1.5 eV too narrow. We have tested no fluoride, whose gap may be several eV too narrow.", "r²SCAN+U can choose the wrong magnetic order, or give one to a crystal that really has none.", "With a U, an order of the d orbitals can distort a crystal far more than it really does."], "caution": "Some of these results are doubtful; see the notes after them.", "structure": {"cell": {"a": 4.484, "b": 5.907, "c": 5.937, "alpha": 74.55, "beta": 74.68, "gamma": 73.93}, "sites": [["Ca", "2i", 0.3591, 0.336, 0.3458], ["Cr", "1a", 0, 0, 0], ["F", "2i", 0.1909, 0.5879, 0.5977], ["F", "2i", 0.2347, 0.1214, 0.1144], ["F", "2i", 0.257, 0.6982, 0.0554], ["F", "2i", 0.2585, 0.0472, 0.6924]], "relaxed_in": "r²SCAN+U (U = 1 eV on Cr)", "starting_structure": "a guess, made by putting other elements into another crystal's structure, and relaxing or resizing it with learned potentials"}, "values": {"sites": {"Ca": {"Vzz_1e21_V_per_m2": 2.43, "asymmetry": 0.31, "Vzz_axis": "towards a neighbouring F", "isotope": "43Ca", "quadrupole_coupling_size_MHz": 2.4, "highest_NQR_line_MHz": 0.509}, "Cr": {"Vzz_1e21_V_per_m2": -8.99, "asymmetry": 0.84, "isotope": "53Cr", "quadrupole_coupling_size_MHz": 32.6, "highest_NQR_line_MHz": 18.1}, "F1": {"Vzz_1e21_V_per_m2": 2.06, "asymmetry": 0.55}, "F2": {"Vzz_1e21_V_per_m2": 9.67, "asymmetry": 0.82}, "F3": {"Vzz_1e21_V_per_m2": 10.2, "asymmetry": 0.1}, "F4": {"Vzz_1e21_V_per_m2": 10.7, "asymmetry": 0.38}}}, "ground_state": {"method": "r²SCAN+U", "program": "dft", "energy_above_hull_meV_per_atom": 0, "magnetic_order": "ferromagnetic", "kind_of_order_is_decided_in_this_method": false}, "notes_on_the_results": {"notes": ["Where the asymmetry is near 1, Vzz's sign and axis say little.", "The remaining notes are on the crystal's structure and ground state.", "The crystal's relaxation began in space group C2/m with 11 atoms in the primitive cell, and didn't keep that symmetry.", "The magnetic order is undecided, since the lowest states are too close to rank with confidence.", "The electrons with a U may settle in several states, and this is the lowest that a search found in this cell."]}, "run_times": {"this_property": ["r²SCAN+U single point with electric field gradients (11 atoms, 280 k-points, spin-polarised): 32 s on 16 vCPUs (AMD EPYC)."]}}